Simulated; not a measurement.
{"formula": "LaTc3O12", "space_group": "R3c", "property": "refractive index and optical absorption", "method": {"name": "r²SCAN by independent particles, moved to HSE06's gap, without excitons, local fields, phonons or spin–orbit coupling", "program": "dft", "known_error": "In our tests on 54 crystals with direct gaps over 1.2 eV, it missed the refractive index measured below the gap by 3% on average, while Abbe numbers were about a quarter too high, and absorption near the edge was often only half the measured."}, "notes": ["r²SCAN misplaces the f levels of La, so the transitions from or to them are unreliable.", "The onsets share the error of HSE06's gap. In our tests on 35 oxides of early transition metals to which it gave over 4 eV, HSE06's gap was always wider than the measured one, mostly an edge of absorption, by 1.0 eV on average.", "The remaining notes are on the crystal's structure and ground state.", "The gap in r²SCAN is typically 20 to 30% too narrow, by our tests."], "structure": {"cell": {"a": 8.827, "c": 27.96}, "sites": [["La", "6a", 0, 0, 0], ["Tc", "18b", 0.0085, 0.3644, 0.2728], ["O", "18b", 0.008, 0.4703, 0.3245], ["O", "18b", 0.0745, 0.2288, 0.5595], ["O", "18b", 0.0808, 0.5278, 0.9482], ["O", "18b", 0.1078, 0.2287, 0.9307]], "relaxed_in": "r²SCAN", "starting_structure": "a calculated one from the Alexandria database"}, "values": {"refractive_index_at_long_wavelengths": 1.9, "electronic_permittivity": 3.6, "refractive_index_at_589_nm": 1.96, "refractive_index_at_589_nm_by_polarisation": {"across c": 1.97, "along c": 1.94}, "birefringence_at_long_wavelengths": 0.029, "birefringence_at_589_nm": 0.032, "abbe_number": 21, "onset_of_direct_absorption_at_1_per_μm_eV": 4.89, "onset_above_band_gap_eV": 0.0, "onset_of_direct_absorption_at_10_per_μm_eV": 4.94, "direct_absorption_at_589_nm_per_μm": 0, "efficiency_of_an_ideal_solar_cell_0.5_μm_thick_by_direct_absorption_percent": 0.0}, "ground_state": {"method": "r²SCAN", "program": "dft", "energy_above_hull_meV_per_atom": 0, "magnetic_order": "none"}, "notes_on_the_results": {"notes": ["Every transition is moved up by 1.04 eV, which makes the least direct gap 4.89 eV, as in HSE06. That is also its band gap.", "The transition across r²SCAN's least direct gap, at Γ, is weak: its Kane energy 2|p|²/m is 0.98 eV, as a mean over polarisations (1.2 across c and 0.55 along c). That is summed over the 3 transitions within about 0.03 eV of the lowest. The first transition at that point whose mean Kane energy is 1 eV or more lies 0.27 eV higher. But absorption is strong just above that gap, so the transition across the least direct gap doesn't describe the edge.", "The polarisations' onsets lie close together: their spread, from where one reaches 1 per μm to where all do, is 0.02 eV.", "Up to 12 eV, the mean ε₂, smoothed by 0.1 eV, has peaks of 8.2 at 5.4 eV, 4.8 at 8.0 eV, 5.0 at 8.8 eV and 3.5 at 11.2 eV."]}, "run_times": {"this_property": ["HSE06 single point with band energies (32 atoms, 16 k-points, bands at 2 k-points): 64 s on 16 vCPUs (Intel Xeon).", "r²SCAN single point with independent-particle optics (32 atoms, 25 k-points, 303 bands, k·p interpolation between the k-points): 2.8 min on 4 vCPUs (Intel Xeon).", "r²SCAN single point with independent-particle optics (32 atoms, 25 k-points, 1 k-point for the optics, 118 empty bands): 73 s on 4 vCPUs (Intel Xeon).", "Together these used 33 vCPU-minutes."]}}